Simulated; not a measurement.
{"formula": "MoSi", "space_group": "P4/nmm", "property": "surface energy and work function", "of": {"face": "(1 0 0)", "termination": "MoSi, with MoSi at 1.59 Å beneath it as cut"}, "method": {"name": "r²SCAN on a slab", "program": "dft", "known_error": "In our r²SCAN tests, work functions were 0.2 eV too low on average and up to 0.7 (37 faces of 16 crystals), and five elements' mean surface energies within 21% of measurement; compounds' are untested."}, "notes": ["The surface stress is rough: in our test on one face of a metal, it went from 0.8 to 1.9 N/m with the mesh and the thickness.", "The cut breaks 22.9 Mo–Mo (2.78 to 3.18 Å), 22.9 Mo–Si (2.57 Å) and 11.4 Si–Si (2.64 Å) bonds per nm², for the two new faces together.", "The slab is bare and stoichiometric. A learned potential (PET-OMat) chose its cut and starting positions, from which r²SCAN relaxed it. A reconstruction may have been missed, and no other thickness was tried."], "values": {"surface_energy_J_per_m2": 2.9, "work_function_eV": 4.12, "tensile_surface_stress_averaged_over_directions_N_per_m": 2.3, "outer_atoms_move_out_from_slab_middle_A": {"Mo": -0.14, "Si": -0.04}}, "structure": {"origin_choice": 2, "cell": {"a": 3.181, "c": 5.503}, "sites": [["Mo", "2c", 0.25, 0.25, 0.1478], ["Si", "2c", 0.25, 0.25, 0.6251]], "relaxed_in": "r²SCAN", "starting_structure": "a calculated one from the Alexandria database", "slab": {"atoms": 20, "thickness_A": 15.9, "surface_cell": {"a": 3.18, "b": 5.5, "gamma": 90.0}}}, "ground_state": {"method": "r²SCAN", "program": "dft", "energy_above_hull_meV_per_atom": 57, "magnetic_order": "none"}, "notes_on_the_results": {"notes": ["Another cut of this face gives 2.97 J/m²."]}, "run_times": {"this_property": ["The learned potential PET-OMat, first guess at the structure, which DFT may not use (4 atoms): 10 s on 4 vCPUs (AMD EPYC).", "The learned potential PET-OMat, screening and relaxations of candidate slabs, 3 runs (at most 112 atoms): from 21 s (1 face) to 1.7 min (14 faces) on 16 vCPUs (AMD EPYC), summing to 2.4 min.", "r²SCAN relaxation in a fixed cell (12 atoms, 144 k-points, cell with vacuum, 6 steps): 16 s on 4 vCPUs (AMD EPYC 9R45).", "r²SCAN relaxation in a fixed cell, 3 runs (cell with vacuum): from 19 s (20 atoms, 84 k-points, 7 steps) to 39 s (40 atoms, 48 k-points, 6 steps) on 16 vCPUs (AMD EPYC), summing to 83 s.", "r²SCAN single point, 5 runs: from 11 s (4 atoms, 3,468 k-points) to 27 s (8 atoms, 1,785 k-points) on 4 vCPUs, summing to 91 s.", "r²SCAN single point, 3 runs (cell with vacuum): from 19 s (20 atoms, 170 k-points) to 39 s (40 atoms, 85 k-points) on 16 vCPUs (AMD EPYC), summing to 82 s.", "Together these used 91 vCPU-minutes.", "These runs were for 4 cuts of its faces together."]}}